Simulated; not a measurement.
{"formula": "Zr6AlC4", "space_group": "Cmcm", "property": "Bader charges", "method": {"name": "r²SCAN, with Bader's analysis of the density", "program": "our DFT code", "known_error": "In our tests on over 100 crystals, our DFT code's and VASP's mean charges of an element differed by 0.01 e in the median, and by about 0.3 e at most, in perchlorates, where our DFT code's match a calculation with all the electrons."}, "notes": ["Sites are numbered by element in the order of the structure's list, and are given only where an element's atoms differ by 0.05 e or more.", "A Bader charge is not an oxidation state: in a salt it's usually smaller, and in an alloy it also counts how the atoms share the space.", "Our own script averages the atoms' charges, and gives any maximum of the density on a bond between two like atoms of a non-metal or metalloid to those atoms.", "Electrons between the atoms, as in an electride, count as an atom's unless the density has a maximum there."], "structure": {"cell": {"a": 3.387, "b": 11.267, "c": 17.746}, "sites": [["Zr", "4a", 0, 0, 0], ["Zr", "4c", 0, 0.1442, 0.25], ["Zr", "8f", 0, 0.2745, 0.5779], ["Zr", "8f", 0, 0.4627, 0.1481], ["Al", "4c", 0, 0.839, 0.25], ["C", "8f", 0, 0.0889, 0.1218], ["C", "8f", 0, 0.3611, 0.0396]], "relaxed_in": "r²SCAN", "starting_structure": "a calculated one from the Alexandria database"}, "values": {"mean_charges_e": {"Zr": 1.65, "Al": -1.45, "C": -2.11}, "charges_of_unlike_sites_e": {"Zr1": 1.92, "Zr2": 1.12, "Zr3": 1.89, "Zr4": 1.52}, "mean_basin_volumes_Å3": {"Zr": 13.9, "Al": 25.4, "C": 15.1}}, "ground_state": {"method": "r²SCAN", "program": "our DFT code", "energy_above_hull_meV_per_atom": 25, "magnetic_order": "none"}, "run_times": {"this_property": ["Our DFT code, r²SCAN single point with Bader charges (22 atoms, 300 k-points, spin-polarised): 96 s on 16 vCPUs (AMD EPYC)."]}}